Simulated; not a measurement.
{"formula": "Na4Pd3O8", "space_group": "R-3m", "property": "electric field gradients and quadrupole couplings", "method": {"name": "r²SCAN", "program": "dft", "known_error": "In our tests on 74 crystals, 83 quadrupole couplings of various elements lay typically 10% from the measured ones, and within 25% four times in five, though small ones can be far off."}, "notes": ["The gradients are for atoms at rest. Vzz is the tensor's principal value of largest size. A coupling is the size of eQVzz/h, for the isotope's tabulated quadrupole moment Q (Stone, IAEA, INDC(NDS)-0833, 2021). A site's number counts its element's sites in the structure's order.", "The remaining notes are on the crystal's structure and ground state.", "In our tests on compounds of Rh, Ir, Pd, Pt or Au with oxygen or a halogen, the gap in r²SCAN was typically 30 to 50% narrower than HSE06's, which may itself be too wide."], "values": {"sites": {"Na1": {"Vzz_1e21_V_per_m2": -2.08, "asymmetry": 0.0, "Vzz_axis": "along c", "isotope": "23Na", "quadrupole_coupling_size_MHz": 5.23, "highest_NQR_line_MHz": 2.62}, "Na2": {"Vzz_1e21_V_per_m2": 1.85, "asymmetry": 0.0, "Vzz_axis": "along c", "isotope": "23Na", "quadrupole_coupling_size_MHz": 4.64, "highest_NQR_line_MHz": 2.32}, "Na3": {"Vzz_1e21_V_per_m2": -1.41, "asymmetry": 0.0, "Vzz_axis": "along c (along its bonds to Na and O)", "isotope": "23Na", "quadrupole_coupling_size_MHz": 3.56, "highest_NQR_line_MHz": 1.78}, "Pd": {"Vzz_1e21_V_per_m2": null}, "O1": {"Vzz_1e21_V_per_m2": -5.83, "asymmetry": 0.0, "isotope": "17O", "quadrupole_coupling_size_MHz": 3.61, "highest_NQR_line_MHz": 1.08}, "O2": {"Vzz_1e21_V_per_m2": -16.3, "asymmetry": 0.29, "isotope": "17O", "quadrupole_coupling_size_MHz": 10.1, "highest_NQR_line_MHz": 2.97}}}, "structure": {"cell": {"a": 6.114, "c": 17.065}, "sites": [["Na", "3a", 0, 0, 0], ["Na", "3b", 0, 0, 0.5], ["Na", "6c", 0, 0, 0.3544], ["Pd", "9d", 0.5, 0, 0.5], ["O", "6c", 0, 0, 0.2238], ["O", "18h", 0.1526, 0.8474, 0.1011]], "relaxed_in": "r²SCAN", "starting_structure": "a calculated one from the Alexandria database"}, "ground_state": {"method": "r²SCAN", "program": "dft", "energy_above_hull_meV_per_atom": 46, "magnetic_order": "none"}, "notes_on_the_results": {"notes": ["In 10²¹ V/m², Vzz comes out as +11.6 (asymmetry 0.10) at Pd. That isn't given as a value, since it's what is left of large parts that cancel, on which our codes have disagreed."]}, "run_times": {"this_property": ["r²SCAN single point with electric field gradients (15 atoms, 6×6×6 k-mesh): 15 s on 4 vCPUs (Intel Xeon)."]}}